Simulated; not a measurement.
{"formula": "GeV4Te4S4", "space_group": "F-43m", "property": "a calculation that gave no result", "of": {"calculation": "the electrons' response", "settings": {"functional": "hse06"}}, "method": {"name": "the electrons' response in HSE06, for the crystal as relaxed in r²SCAN", "program": "dft"}, "notes": ["The remaining notes are on the crystal's structure and ground state.", "r²SCAN can choose the wrong magnetic order, or give one to a crystal that really has none."], "caution": "The crystal's structure or ground state is in some doubt; see the notes after the results.", "structure": {"cell": {"a": 10.773}, "sites": [["Ge", "4a", 0, 0, 0], ["V", "16e", 0.402, 0.402, 0.402], ["Te", "16e", 0.1372, 0.1372, 0.1372], ["S", "16e", 0.6158, 0.6158, 0.6158]], "relaxed_in": "r²SCAN", "starting_structure": "a calculated one, made by putting other elements into a structure from the Materials Project or the Crystallography Open Database and relaxing it with the learned potential PET-OMat"}, "ground_state": {"method": "r²SCAN", "program": "dft", "energy_above_hull_meV_per_atom": 68, "magnetic_order": "antiferromagnetic"}, "notes_on_the_results": {"notes": ["The electrons, or their response, did not reach self-consistency.", "The remaining notes are on the crystal's structure and ground state.", "In its magnetic order, a distortion strains the crystal by up to 1.1% and shifts atoms by up to 0.02 Å, which is averaged out in the structure that is given.", "The ground state's band edges weren't searched for again with spin–orbit coupling, so its gap with that may be too wide.", "Calculated moments can open a gap as narrow as this crystal's in one that is really a metal, as r²SCAN's do in TaSe₂, though a real gap may also be wider."]}, "run_times": {"this_calculation": ["HSE06 single point (26 atoms, 18 k-points, spin-polarised): 13 min on 16 vCPUs (Intel Xeon).", "HSE06 DFPT permittivity and Born charges with their ground state, stopped by an error, 2 runs (26 atoms, 18 k-points, spin-polarised): 25 min each on 32 vCPUs (Intel Xeon).", "Together these used 30 vCPU-hours."]}}